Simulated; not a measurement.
{"material": "amorphous SiO₂/largely crystalline HfO₂ with an oxide layer of 50% Al and 50% Y", "family": "dipole layers between amorphous silica and largely crystalline hafnia", "design": {"dopant": "Y", "codopant": "Al", "share": 50}, "added_cations_1e14_per_cm2": {"Al": 3.63, "Y": 3.63}, "method": "Learned potentials made this structure. NEP89 quenched the two films, and PET-MAD relaxed them, and then, with every mass set to 25 u, melted the middle of the stack at 5000 K, held it at 3200 K for 4.5 ps, cooled it to 1400 K in 9 ps and then to 100 K, and relaxed it. r²SCAN at 500 eV (PAW, Γ point, dipole correction) then relaxed it for up to 12 steps, towards 0.12 eV/Å. Atoms tagged 0 stayed where the potentials put them, and those tagged 2 moved as one body. The undoped stacks' and crystalline oxides' values were calculated beforehand in the DFT code, with the same PAW files. A threshold shift is the vacuum step of a blank, which is the same stack with a layer of HfO₂, less this stack's.", "check_against_measurements": "This method missed its check: for six elements, differences between mean shifts were 0.32 V off, where 0.25 was allowed and predicting no change gives 0.44. That supports a large change's direction, and not its size. The other quantities are unchecked. Measured with Al alone, in other stacks: +40 mV for each 10¹⁴/cm² (Suarez-Segovia et al., IEEE Electron Device Letters), and +0.12 V for 0.56 nm of its oxide (Zheng et al., IEEE Transactions on Electron Devices, 2022). Measured with Y alone, in other stacks: −0.14 V for 0.1 nm of its oxide, and −0.22 V for 0.7 nm (Zheng et al., IEEE Transactions on Electron Devices, 2022).", "limits": "There is no silicon channel, gate metal or fixed charge, and the layer was put at the interface by hand. The potentials have no explicit long-range electrostatics. PET-MAD's energies favour large dipoles more than r²SCAN's do, so it probably exaggerates differences between layers. The slab's free faces can set its gap. The melt's height is fixed by an assumed volume for each oxide, which the added thickness mostly repeats.", "note": "This is one small glass. Its step scatters from glass to glass by 0.6 to 1.2 V, depending on the layer, so only the mean of many is a prediction. A state's shares are as the DFT code divides it among the atoms, and another division would give other shares.", "zero_of_the_shifts": "The blank only adds HfO₂ to HfO₂, which should shift nothing, yet its vacuum step lies 0.26 ± 0.05 V from that of the stack with no layer, for an unknown cause. So the zero of these shifts is unsure by about that much, and those from the blank were mostly more negative than the measured ones. This layer's mean shift is negative from the blank and positive from the stack with no layer, so the calculation doesn't show which way it moves a threshold.", "threshold_shift_of_all_cells_V": {"mean": -0.181, "standard_error": 0.07, "cells": 128, "mean_from_the_stack_with_no_layer": 0.084}, "r2SCAN": {"vacuum_step_hafnia_less_silica_eV": -1.009, "slab_gap_eV": 4.532, "highest_filled_state_shares": {"O": 0.95, "Si": 0.0, "Hf": 0.04, "Y": 0.0, "Al": 0.0}, "lowest_empty_state_shares": {"O": 0.4, "Si": 0.0, "Hf": 0.59, "Y": 0.0, "Al": 0.0}, "threshold_shift_V": -0.935, "largest_force_left_eV_per_angstrom": 0.039, "dopants": {"Al": {"effective_coordination_number": 4.27, "oxygen_bond_angstrom": 1.807, "share_of_its_oxygens_on_Si": 0.4, "share_of_its_oxygens_on_Hf": 0.4}, "Y": {"effective_coordination_number": 5.55, "oxygen_bond_angstrom": 2.266, "share_of_its_oxygens_on_Si": 0.41, "share_of_its_oxygens_on_Hf": 0.45}}, "Si_O_Si_bridges": 44, "oxygens_on_one_Si": 8, "O_O_bonds": 0}, "structure_from_the_learned_potentials": {"cell_angstrom": [10.5, 10.5, 29.0], "elements": "O O O O O Si Si O Si Si Si Si O O O O O O Si O O O Si O Si Si O Si Si O O O O O O Si O O O O Si O O O O Si Si Si O O O Si Si Si O O O O O O O Si O O O Si O O Si Si O O Hf Hf O Hf Hf O Hf O O O O O Hf O O O O Hf O O Hf Hf Hf Hf Hf O Hf O O Hf Hf O O O O O O O O Hf O O Hf O Hf O O O O O Hf O O Hf O O O O O Hf O O O O Hf O Hf O O O Hf O O Y O O O O O Y Al Al O O O Al O Y Al Y O O", "tags": "11100010101011010011110001001100010111001110101101010011110111000111000021212112221112111112212111112221211122222222222121111112212221112112122211111111111111111111", "positions_angstrom": [[7.518, 0.602, 10.406], [1.104, 7.979, 9.581], [0.783, 8.693, 12.283], [3.056, 2.138, 5.418], [9.836, 2.84, 7.711], [6.588, 8.017, 8.668], [9.634, 8.885, 12.064], [6.633, 6.939, 7.464], [2.688, 8.218, 9.404], [5.746, 5.693, 6.976], [7.962, 4.265, 12.511], [9.728, 3.36, 6.157], [9.498, 9.589, 10.609], [9.303, 9.676, 13.391], [7.892, 8.933, 8.513], [0.523, 2.883, 11.838], [4.562, 0.267, 6.586], [6.863, 2.815, 7.651], [8.019, 6.718, 10.802], [9.437, 4.291, 13.228], [7.321, 5.252, 13.663], [6.663, 7.326, 10.14], [1.737, 2.535, 6.252], [1.404, 1.349, 7.328], [3.181, 6.99, 6.831], [0.282, 6.613, 9.875], [0.522, 5.616, 8.66], [4.098, 9.515, 7.452], [1.723, 9.826, 12.98], [5.288, 1.416, 11.95], [2.936, 9.624, 8.604], [5.341, 8.984, 8.341], [10.031, 4.957, 6.282], [1.706, 0.594, 12.024], [1.696, 6.51, 6.43], [1.541, 1.904, 11.094], [3.434, 8.129, 10.824], [2.633, 6.833, 13.075], [3.284, 7.019, 8.466], [5.412, 4.876, 8.337], [4.56, 2.828, 11.369], [0.735, 1.559, 9.753], [7.85, 5.152, 11.163], [1.871, 3.975, 7.02], [4.757, 4.007, 12.408], [6.883, 3.196, 6.056], [1.143, 6.156, 12.956], [0.361, 3.47, 13.329], [3.531, 8.483, 6.329], [1.459, 4.649, 13.462], [0.426, 2.668, 5.296], [3.712, 7.874, 12.388], [5.512, 3.273, 8.451], [0.095, 1.511, 8.284], [9.199, 6.85, 9.723], [8.616, 7.58, 12.066], [0.664, 6.092, 11.375], [0.012, 6.761, 13.988], [6.562, 4.777, 5.927], [3.026, 2.514, 10.912], [1.343, 10.116, 14.541], [8.554, 10.158, 9.406], [9.449, 0.382, 8.186], [4.343, 6.039, 6.251], [8.344, 2.953, 5.448], [6.959, 1.252, 11.836], [5.457, 2.933, 10.006], [5.14, 7.416, 12.827], [0.892, 5.282, 7.122], [4.426, 1.811, 6.209], [4.299, 2.592, 7.632], [5.72, 2.302, 5.361], [7.31, 1.698, 23.274], [0.266, 3.122, 19.61], [2.057, 0.555, 23.693], [0.219, 8.079, 19.371], [3.809, 1.705, 23.274], [5.54, 9.298, 19.948], [5.456, 0.019, 17.917], [2.054, 5.808, 23.701], [0.306, 2.958, 21.695], [9.057, 8.248, 23.643], [6.339, 9.427, 15.219], [7.354, 6.804, 17.606], [3.722, 2.817, 19.712], [5.562, 0.555, 23.697], [3.954, 3.887, 18.054], [3.809, 6.502, 17.786], [2.071, 1.398, 16.755], [7.412, 2.994, 19.513], [6.868, 1.258, 18.639], [0.304, 5.484, 21.887], [3.805, 6.958, 23.271], [2.208, 0.15, 18.402], [9.058, 9.616, 22.164], [5.626, 5.553, 17.439], [7.222, 7.921, 19.512], [5.556, 3.67, 20.111], [9.065, 5.562, 17.864], [9.034, 6.88, 19.602], [9.055, 5.806, 23.704], [0.306, 1.701, 23.274], [5.558, 9.62, 22.168], [1.76, 1.736, 19.556], [5.557, 5.811, 23.7], [2.066, 9.372, 20.027], [5.584, 6.72, 19.473], [2.176, 4.225, 19.984], [7.309, 0.233, 21.876], [5.556, 2.997, 23.648], [9.058, 2.993, 23.656], [2.056, 9.622, 22.165], [2.054, 8.25, 23.637], [0.306, 8.21, 21.684], [7.308, 6.956, 23.273], [0.306, 0.237, 21.878], [9.056, 4.366, 22.182], [7.316, 2.956, 21.695], [5.553, 8.251, 23.643], [0.453, 9.672, 17.888], [3.808, 8.21, 21.685], [4.09, 1.069, 18.943], [2.267, 5.224, 18.021], [1.913, 6.906, 19.354], [0.324, 4.499, 18.164], [3.706, 2.944, 16.138], [9.326, 2.005, 18.903], [7.312, 8.205, 21.687], [3.806, 5.483, 21.888], [2.348, 4.392, 16.2], [3.81, 0.236, 21.881], [5.557, 4.371, 22.179], [2.059, 2.996, 23.648], [3.729, 9.266, 17.892], [9.026, 4.191, 20.112], [7.261, 4.316, 18.056], [0.305, 6.958, 23.27], [7.022, 9.15, 17.753], [3.815, 7.882, 19.425], [9.056, 0.55, 23.694], [9.005, 9.409, 19.919], [7.309, 5.482, 21.887], [2.054, 4.369, 22.177], [3.809, 2.958, 21.692], [5.011, 1.145, 16.296], [8.81, 0.132, 18.064], [3.222, 1.823, 14.44], [5.665, 6.765, 15.808], [3.314, 9.349, 13.098], [7.583, 2.739, 12.141], [8.945, 10.221, 15.914], [5.127, 5.54, 13.973], [8.834, 6.072, 14.507], [1.618, 1.318, 15.066], [5.184, 4.214, 15.79], [7.065, 0.397, 13.23], [10.396, 7.199, 17.462], [6.898, 7.981, 16.208], [8.326, 7.747, 15.1], [10.372, 8.573, 15.726], [7.937, 9.841, 14.487], [4.944, 0.333, 14.219], [0.39, 2.352, 14.445], [9.055, 5.222, 15.971]]}, "structure_after_r2SCAN": {"cell_angstrom": [10.5, 10.5, 29.0], "elements": "O O O O O Si Si O Si Si Si Si O O O O O O Si O O O Si O Si Si O Si Si O O O O O O Si O O O O Si O O O O Si Si Si O O O Si Si Si O O O O O O O Si O O O Si O O Si Si O O Hf Hf O Hf Hf O Hf O O O O O Hf O O O O Hf O O Hf Hf Hf Hf Hf O Hf O O Hf Hf O O O O O O O O Hf O O Hf O Hf O O O O O Hf O O Hf O O O O O Hf O O O O Hf O Hf O O O Hf O O Y O O O O O Y Al Al O O O Al O Y Al Y O O", "tags": "11100010101011010011110001001100010111001110101101010011110111000111000021212112221112111112212111112221211122222222222121111112212221112112122211111111111111111111", "positions_angstrom": [[7.472, 0.582, 10.34], [1.061, 7.992, 9.52], [0.718, 8.629, 12.225], [3.056, 2.138, 5.418], [9.836, 2.84, 7.711], [6.588, 8.017, 8.668], [9.574, 8.815, 12.018], [6.633, 6.939, 7.464], [2.649, 8.218, 9.378], [5.746, 5.693, 6.976], [7.869, 4.22, 12.396], [9.728, 3.36, 6.157], [9.452, 9.558, 10.588], [9.21, 9.592, 13.332], [7.892, 8.933, 8.513], [0.475, 2.866, 11.787], [4.562, 0.267, 6.586], [6.863, 2.815, 7.651], [7.986, 6.656, 10.733], [9.343, 4.29, 13.109], [7.198, 5.225, 13.5], [6.631, 7.309, 10.124], [1.737, 2.535, 6.252], [1.404, 1.349, 7.328], [3.181, 6.99, 6.831], [0.246, 6.629, 9.84], [0.522, 5.616, 8.66], [4.098, 9.515, 7.452], [1.626, 9.775, 12.931], [5.216, 1.356, 11.878], [2.936, 9.624, 8.604], [5.341, 8.984, 8.341], [10.031, 4.957, 6.282], [1.624, 0.544, 11.983], [1.696, 6.51, 6.43], [1.495, 1.87, 11.081], [3.361, 8.132, 10.804], [2.576, 6.778, 13.026], [3.284, 7.019, 8.466], [5.412, 4.876, 8.337], [4.496, 2.765, 11.312], [0.699, 1.521, 9.746], [7.804, 5.077, 11.022], [1.871, 3.975, 7.02], [4.661, 3.946, 12.343], [6.883, 3.196, 6.056], [1.07, 6.128, 12.91], [0.254, 3.453, 13.269], [3.531, 8.483, 6.329], [1.363, 4.617, 13.401], [0.426, 2.668, 5.296], [3.638, 7.848, 12.358], [5.512, 3.273, 8.451], [0.095, 1.511, 8.284], [9.162, 6.841, 9.658], [8.588, 7.483, 12.012], [0.612, 6.088, 11.327], [-0.074, 6.722, 13.927], [6.562, 4.777, 5.927], [2.976, 2.451, 10.84], [1.189, 10.048, 14.469], [8.542, 10.158, 9.383], [9.449, 0.382, 8.186], [4.343, 6.039, 6.251], [8.344, 2.953, 5.448], [6.889, 1.199, 11.768], [5.442, 2.906, 9.99], [5.079, 7.407, 12.75], [0.892, 5.282, 7.122], [4.426, 1.811, 6.209], [4.299, 2.592, 7.632], [5.72, 2.302, 5.361], [7.052, 1.47, 23.072], [0.017, 2.948, 19.406], [1.799, 0.326, 23.491], [-0.011, 7.897, 19.192], [3.551, 1.476, 23.072], [5.29, 9.109, 19.748], [5.222, -0.144, 17.77], [1.796, 5.58, 23.499], [0.048, 2.73, 21.493], [8.799, 8.019, 23.441], [6.173, 9.325, 15.063], [7.159, 6.661, 17.427], [3.471, 2.65, 19.514], [5.303, 0.326, 23.495], [3.736, 3.748, 17.876], [3.551, 6.36, 17.593], [1.908, 1.299, 16.629], [7.158, 2.84, 19.318], [6.626, 1.082, 18.504], [0.046, 5.255, 21.685], [3.546, 6.73, 23.069], [1.979, -0.006, 18.231], [8.799, 9.387, 21.963], [5.4, 5.444, 17.289], [7.007, 7.744, 19.326], [5.303, 3.508, 19.908], [8.838, 5.384, 17.68], [8.808, 6.691, 19.421], [8.796, 5.578, 23.502], [0.048, 1.472, 23.072], [5.3, 9.391, 21.966], [1.505, 1.556, 19.384], [5.298, 5.582, 23.499], [1.831, 9.178, 19.827], [5.351, 6.55, 19.256], [1.92, 4.038, 19.78], [7.051, 0.004, 21.674], [5.298, 2.768, 23.446], [8.8, 2.764, 23.455], [1.798, 9.393, 21.963], [1.795, 8.021, 23.435], [0.048, 7.981, 21.482], [7.049, 6.727, 23.071], [0.048, 0.008, 21.677], [8.798, 4.137, 21.98], [7.058, 2.727, 21.493], [5.295, 8.022, 23.441], [0.227, 9.516, 17.72], [3.549, 7.982, 21.483], [3.853, 0.883, 18.803], [2.022, 5.069, 17.844], [1.675, 6.723, 19.191], [0.092, 4.323, 17.96], [3.541, 2.858, 15.968], [9.072, 1.886, 18.64], [7.053, 7.976, 21.485], [3.548, 5.254, 21.686], [2.143, 4.257, 16.021], [3.552, 0.008, 21.679], [5.299, 4.142, 21.977], [1.8, 2.767, 23.447], [3.489, 9.11, 17.692], [8.78, 4.009, 19.91], [7.015, 4.172, 17.865], [0.047, 6.729, 23.069], [6.8, 9.0, 17.583], [3.565, 7.717, 19.226], [8.797, 0.321, 23.493], [8.754, 9.213, 19.732], [7.05, 5.254, 21.685], [1.796, 4.14, 21.976], [3.55, 2.73, 21.49], [4.82, 1.043, 16.164], [8.573, -0.014, 17.916], [3.04, 1.732, 14.284], [5.436, 6.697, 15.685], [3.212, 9.302, 13.077], [7.503, 2.684, 12.079], [8.761, 10.111, 15.795], [5.005, 5.503, 13.851], [8.715, 6.015, 14.356], [1.442, 1.255, 14.954], [5.01, 4.127, 15.608], [6.982, 0.313, 13.128], [10.193, 7.032, 17.295], [6.711, 7.869, 16.055], [8.15, 7.661, 14.948], [10.222, 8.496, 15.622], [7.791, 9.71, 14.363], [4.832, 0.27, 14.108], [0.219, 2.313, 14.362], [8.852, 5.096, 15.782]]}, "run_times": ["melt and quench of 2 cells with the learned potential PET-MAD, 64 runs (164 atoms): 1,967 to 5,320 s each on 4 vCPUs (AMD EPYC, Intel Xeon).", "r²SCAN relaxation, 128 runs (164 atoms): 101 to 835 s each on 16 vCPUs (AMD EPYC, Intel Xeon).", "HSE06 single point, 4 runs (164 atoms): 487 to 615 s each on 16 vCPUs (AMD EPYC)."]}